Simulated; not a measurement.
{"formula": "BaS2O7", "space_group": "P-1", "property": "point defect", "of": {"defect": "Na on Ba's site", "site": ["Ba", "1a", 0, 0, 0]}, "method": {"name": "r²SCAN supercell at one k-point, searched from several starting structures in PBEsol, corrected for its size, and set against HSE06's band edges", "program": "VASP 6.6.1, with our DFT code for the band edges and the permittivity, and pydefect 0.10.1 for the correction", "known_error": "Twenty-four acceptors' levels were 0.26 eV from measured ones on average, and mostly too deep; formation energies were 0.5 eV off for Schottky and Frenkel pairs, nearly all in halides, and a like calculation of neutral oxygen vacancies was 0.8 eV off."}, "notes": ["Only the nearest neighbours are listed, so longer bonds may be left out.", "The remaining notes are on the crystal's structure and ground state.", "The gap in r²SCAN is typically 20 to 30% too narrow, by our tests."], "caution": "Some of these results are doubtful; see the notes after them.", "structure": {"cell": {"a": 5.202, "b": 8.038, "c": 10.257, "alpha": 99.65, "beta": 103.44, "gamma": 108.95}, "sites": [["Ba", "1a", 0, 0, 0], ["Ba", "1h", 0.5, 0.5, 0.5], ["S", "2i", -0.007, 0.6942, 0.2783], ["S", "2i", 0.1703, 0.6917, 0.7803], ["O", "2i", 0.0018, 0.8039, 0.18], ["O", "2i", 0.195, 0.2939, 0.6408], ["O", "2i", -0.1075, 0.7036, 0.7744], ["O", "2i", 0.1736, 0.5161, 0.8345], ["O", "2i", 0.2658, 0.6976, 0.3536], ["O", "2i", 0.2116, 0.6646, 0.6448], ["O", "2i", 0.3993, 0.8399, 0.8903]], "relaxed_in": "r²SCAN", "starting_structure": "a guess, made by putting other elements into another crystal's structure, and relaxing or resizing it with learned potentials"}, "values": {"stable_charges": null, "transition_levels": null, "formation_energy_with_fermi_level_at_valence_band_top_eV": null, "formation_energy_with_fermi_level_in_mid_gap_eV": null}, "ground_state": {"method": "r²SCAN", "program": "our DFT code", "energy_above_hull_meV_per_atom": 14, "magnetic_order": "none"}, "notes_on_the_results": {"notes": ["Charges from +1 to −1 were calculated, in a supercell of 60 atoms whose images lie 10.8 Å apart. There, at one mean-value k-point, away from Γ, VASP relaxed ten defect structures with PBEsol, and then, with r²SCAN, the best at each charge that the defect held. A relaxation stops, often at its first step in the second functional, once it is predicted to gain under 4 meV more in the first or 8 meV in the second, and that gain is counted. One that runs out of steps may have up to 50 meV left. The size correction (after Kumagai and Oba) uses a static permittivity of 4.4 to 7.7 by axis. Of two sites it is on the one that is lowest at a charge of −1, by 0.44 eV in PBEsol. Its other charges were started only there, and on another site its levels may differ.", "The band edges are HSE06's, by our DFT code, 7.0 eV apart. Aligned by the mean electrostatic potential, HSE06's valence-band top lies 0.87 eV below r²SCAN's, and its conduction-band bottom 0.26 eV above r²SCAN's, whose gap is 5.89 eV with the supercell's settings. Unless it is said below, a deep level stays put while those edges move, so its depth changes by that edge's shift.", "The defect's levels aren't settled, since at a charge of +1 the whole cell rearranged. Started from the same rearrangement, the perfect supercell gains nothing that matters in PBEsol, so the rearrangement is the defect's own, and reaches too far for this cell.", "The study goes on without counting those runs of the defect, so none of the numbers below is settled. That leaves no calculated state at a charge of +1, though one there may be stable. It may lie far lower, so any formation energy below may be far too high, and any charge beyond those that were calculated is a guess. As the Fermi level rises through the gap, the defect's charge goes from 0 to −1. (0/−1) lies 2.11 eV above the valence-band top and 4.92 eV below the conduction-band bottom: its hole traps itself on a pair of O that were 2.42 Å apart. That comes from the closed shell's own orbital, counted from the band edge, which avoids the self-interaction that spreads such a carrier. This level moves with that edge, so HSE06's shift is no part of its depth.", "At a charge of −1, it has 5 O at 2.43 to 3.01 Å, where Ba had 8 O at 2.62 to 3.09 Å (of which 3 O are now 3.21 to 3.58 Å away), and lies 0.5 Å off the site. At a charge of 0 the defect has the trapped hole. It is shared by two O, which close from 2.42 to 2.23 Å and hold 55% and 36% of its orbital. Another bond of 1.74 Å, between one O and one S, shortens by 0.16 Å.", "Formation energy, not settled: −1.02 eV with the Fermi level in mid-gap (0.39 eV at the valence-band top and −4.53 eV at the conduction-band bottom), under the conditions of growth that favour the defect most, with chemical potentials, counted from the elements at 0 K, of −4.31 eV for Na and −8.86 eV for Ba, in equilibrium with O₂ gas at 1000 K and 1 bar, solid BaSO₄ from the Materials Project and solid Na₂S₂O₇ from the Materials Project. Where the energy is below zero, the defect would form until it had moved the Fermi level. These energies put the crystal 14 meV per atom above its competing phases of other formulas, which is within the functional's error, so it is taken as level with them, which narrows the chemical potentials' range or fixes them.", "At a charge of 0 the defect can capture an electron from the conduction-band bottom, which frees 4.92 eV. Its luminescence isn't settled, since its levels aren't, so these numbers are only for information. The atoms then move, by 11.4 amu^½ Å in mass-weighted distance, and give 1.96 eV to phonons, so the emission peaks at 2.95 eV. Of that relaxation, 0.52 eV is the correction for the cell's size, mostly for the ions' polarisation beyond it. The motion and its forces are only those within the cell. By the forces that set off that motion, the phonons' mean energy is 74 meV, and so the Huang–Rhys factor is 27. That makes the band 0.90 eV wide at half its height in the cold, and 0.95 eV at 300 K. The two states' parabolas cross 1.1 eV up, which is the classical barrier to capture without light. Any error in HSE06's gap passes into these energies.", "At a charge of +1 at least one starting structure didn't settle, or rearranged the whole cell, and is left out.", "These further numbers aren't settled. A state at a charge of +1 isn't counted, since the whole cell rearranged. If it is counted, then by r²SCAN's own states, at +1 and −1, without the trapped one, the uncounted state at a charge of +1 misses being stable by 0.67 eV.", "The remaining notes are on the crystal's structure and ground state.", "The crystal's relaxation moved far from the starting structure."]}, "run_times": {"this_property": ["Our DFT code, r²SCAN single point (20 atoms, 30 k-points): 9 s on 4 vCPUs (AMD EPYC).", "Our DFT code, HSE06 single point with band energies (20 atoms, 18 k-points, bands at 3 k-points): 2.8 min on 16 vCPUs (Intel Xeon).", "Our DFT code, r²SCAN single point with band energies (20 atoms, 64 k-points, bands at 4 k-points): 19 s on 16 vCPUs (Intel Xeon).", "Our DFT code, r²SCAN DFPT Γ-point phonons, permittivity and Born charges with their ground state (20 atoms, 30 k-points, further k-points of its own for the field's response): 65 s on 16 vCPUs (AMD EPYC).", "pydefect, finite-size charge corrections, 22 runs: 1 to 4 s each on 4 vCPUs, summing to 61 s.", "Its runs, timed or not, include those on the perfect crystal, and any on an element, but not those behind its hull of competing phases."]}}